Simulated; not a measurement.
{"formula": "CdO", "space_group": "Fm-3m", "property": "the elastic constants, and the bulk, shear and Young's moduli, in a hybrid", "method": {"name": "small strains in a hybrid, starting from the crystal as relaxed in B3LYP", "program": "dft", "run_in": "B3LYP", "as_run": ["The DFT code strained the relaxed crystal in B3LYP. Its stresses aren't corrected for its coarse k-mesh, since r²SCAN may not hold this insulator's state."], "in_general": "The crystal is strained slightly along each independent direction, in the hybrid that relaxed it and its own magnetic order. Each cell's atoms are relaxed on a coarse k-mesh, and r²SCAN's change of stress on a fine one corrects for that, except in a magnetic or correlated insulator, or where a strain nearly closes r²SCAN's gap. The moduli are Hill's means at 0 K. The DFT code relaxes the crystal and each strained cell's atoms, and gives the stresses. Our own scripts combine them and fit the constants."}, "caution": "Some of these results are doubtful; see the notes after them.", "structure": {"cell": {"a": 4.763}, "sites": [["Cd", "4a", 0, 0, 0], ["O", "4b", 0.5, 0.5, 0.5]], "relaxed_in": "B3LYP", "starting_structure": "a measured one from the Crystallography Open Database"}, "values": {"bulk_modulus_in_GPa": 134, "shear_modulus_in_GPa": 49, "Young's_modulus_in_GPa": 131}, "notes_on_the_results": {"notes": ["The DFT code strained the relaxed crystal in B3LYP. Its stresses aren't corrected for its coarse k-mesh, since r²SCAN may not hold this insulator's state.", "Elastic constants in GPa (atoms relaxed under strains of about 1%): C₁₁ = 185, C₁₂ = 108, C₄₄ = 57.9.", "A polycrystal, by Hill's mean: bulk modulus 134 GPa, shear modulus 49.1 GPa, Young's modulus 131 GPa, Poisson's ratio 0.34."]}, "run_times": {"this_calculation": ["B3LYP relaxation in a fixed cell for the elastic constants, 3 runs (2 atoms, 12×12×12 k-mesh, 1 step): 12 to 34 s each on 16 vCPUs (AMD EPYC), summing to 79 s."]}}